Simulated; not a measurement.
{"guest": "I", "face": "TiSi(210)", "about": "I in place of Ti, from the face inwards. That bears on whether it gathers at the face of a growing film of TiSi, or is buried in it. The face was cut from the crystal with a = 6.52, b = 3.63, c = 4.99 Å, with Si and Ti outermost.", "method": "Plane-wave PAW DFT in VASP 6.6.1, with its usual datasets at 450 eV. rev-vdW-DF2 made the structures, from the proposals of the learned potential PET-MAD. RPBE, BEEF-vdW and r²SCAN+rVV10 are single points on those, with all lengths scaled to each one's own lattice. The face is an ideal one, in a small cell with no other defect, and energies are electronic unless they say otherwise. The slab is Ti40Si40, 10.6 Å thick with its lowest 24 atoms held, in a cell of 0.97 nm² by 24 Å. Its k-mesh is 2×2 shifted for structures and 3×4 shifted for energies, which are extrapolated from a Gaussian smearing of 0.2 eV, and have a dipole correction. The slab's runs have no spin, and each state was tested for a magnet from one start in rev-vdW-DF2. Against rev-vdW-DF2's, lengths are +1.0% in RPBE, +0.1% in BEEF-vdW, -0.2% in r²SCAN+rVV10. The guest is counted from HI less ½ H2, in the gas, and the atom that it replaces from solid Ti, which needn't be in equilibrium with this compound.", "search": "One Ti atom was replaced in each of 4 of its planes. At each site, PET-MAD relaxed 32 starts up to 1.5 Å off the site, and DFT the lowest one or two that stayed within 2.4 Å of it and left the other atoms on theirs. Any structure in which whole planes of the film had slid was set aside, even if lower, since these values are for the unfaulted film. The guest may be lower between the atoms, on top of the face, or where a neighbour has filled the site, none of which is sought here, and nor is any barrier.", "known_errors": ["Our check against measurements, mostly quoted ones, had only lone atoms in pure metals, with no halogen and only two on a lattice site. It added the interstitials' zero-point energies. For the deepest H's energy against the enthalpy of solution in the bulk, in 14 cases (H), rev-vdW-DF2 was off by a mean 0.11 eV (24% of their mean size), and by 21% in the changes between them, which met our mark. The first figure is 42% in RPBE, 52% in BEEF-vdW and 23% in r²SCAN+rVV10. For the face's state against the deepest, beside the enthalpy of segregation, in 15 cases (C, S, Si and H), rev-vdW-DF2 was off by a mean 0.29 eV (23% of their mean size), and by 56% in the changes between them, which missed our mark. The first figure is 25% in RPBE, 25% in BEEF-vdW and 30% in r²SCAN+rVV10. Those on a lattice site were off by 0.70 eV (50%) and 0.75 eV (79%), against measurements that we had marked beforehand as weak.", "In random samples, the differences between a case's states and tops moved by a mean 0.01 eV (1% of their mean size) and at most 0.10 eV, in 174 cases, with two more k-points each way in rev-vdW-DF2. Lone atoms' formation energies then moved by a mean 0.01 eV (1% of their mean size) and at most 0.14 eV, in 171 cases. The Bader charges' grid wasn't tested.", "Our DFT code, a second code with its own datasets, differed on the energies between states and tops by a mean 0.02 eV (1% of their mean size) and at most 0.14 eV, in 122 cases, and in r²SCAN+rVV10 by a mean 0.02 eV (1% of their mean size) and at most 0.15 eV, in 122 cases. It didn't repeat the formation energies.", "On lattice sites, a larger slab moved those differences in rev-vdW-DF2 by a mean 0.11 eV (13% of their mean size) and at most 0.53 eV, in 18 cases, and the formation energies by a mean 0.09 eV (5% of their mean size) and at most 0.59 eV, in 20 cases.", "Between the atoms, a larger slab moved those differences in rev-vdW-DF2 by a mean 0.08 eV (4% of their mean size) and at most 0.37 eV, in 9 cases, and the formation energies by a mean 0.05 eV (4% of their mean size) and at most 0.20 eV, in 9 cases.", "With three times the starts, on the same potential, 1 of 119 states and 1 of 15 tops were new or over 0.05 eV lower."], "sites": [{"site_under_the_outermost_atoms_Å": 0.4, "outcome": "No minimum was found with the guest on that site. DFT's starts ended 2 with the guest over 2.4 Å from the site."}, {"site_under_the_outermost_atoms_Å": 0.8, "outcome": "No minimum was found with the guest on that site. DFT's starts ended 2 with the guest over 2.4 Å from the site."}, {"site_under_the_outermost_atoms_Å": 3.1, "the_guest_lies": "beside or over the vacancy, rather than in it", "formation_energy_eV": {"rev-vdW-DF2": 4.97, "RPBE": 5.71, "BEEF-vdW": 5.52, "r²SCAN+rVV10": 5.76, "range": "0.79 eV, 14% of their mean size", "signs": "agree"}, "energy_over_that_at_5.1_Å_eV": {"rev-vdW-DF2": -1.15, "RPBE": -1.03, "BEEF-vdW": -1.06, "r²SCAN+rVV10": -1.14, "range": "0.12 eV, 11% of their mean size", "signs": "agree"}, "in_rev-vdW-DF2": {"move_off_the_site_Å": 0.88, "height_over_the_clean_face's_outermost_atoms_Å": -2.35, "nearest_neighbours_Å": {"Ti": [2.61, 2.75, 2.94, 2.99], "Si": [2.66, 2.81, 2.82, 2.95, 3.05]}, "bader_charge_e": -0.53, "largest_move_of_a_film_atom_Å": 1.05, "it_and_its_neighbours_Å": "I 0.00 0.00 -2.35; Ti -0.08 1.49 -0.20; Si -2.09 -1.18 -3.48; Ti -2.04 -1.01 -0.81; Si 2.10 -1.85 -2.55; Si -0.29 2.80 -2.45; Ti -0.31 -2.91 -2.65; Si 0.64 -0.96 0.37; Ti -2.56 1.51 -2.66; Si 2.87 0.28 -3.34"}}, {"site_under_the_outermost_atoms_Å": 5.1, "the_guest_lies": "in the site", "formation_energy_eV": {"rev-vdW-DF2": 6.12, "RPBE": 6.74, "BEEF-vdW": 6.58, "r²SCAN+rVV10": 6.9, "range": "0.78 eV, 12% of their mean size", "signs": "agree"}, "in_rev-vdW-DF2": {"move_off_the_site_Å": 0.59, "height_over_the_clean_face's_outermost_atoms_Å": -5.33, "nearest_neighbours_Å": {"Si": [2.44, 2.77, 2.78, 2.92, 2.94], "Ti": [2.79, 2.82, 2.92]}, "bader_charge_e": -0.55, "largest_move_of_a_film_atom_Å": 0.46, "it_and_its_neighbours_Å": "I 0.00 0.00 -5.33; Si -1.49 1.87 -5.83; Si 1.32 -1.21 -7.45; Si -1.18 -2.48 -4.91; Ti -2.73 -0.50 -5.60; Ti -0.33 0.71 -8.04; Si 2.79 0.74 -4.91; Ti 1.00 2.73 -5.57; Si 0.33 -0.43 -2.44"}}], "doubts": ["Some of these results are doubtful; see the notes after them."], "notes_on_the_results": {"doubts": ["The state at 3.1 Å isn't the lowest that was found. A structure with one of the film's atoms moved by over 1.5 Å lies 0.57 eV lower, in rev-vdW-DF2 on the structures' mesh, and such structures weren't sought for themselves."]}, "run_times": ["rev-vdW-DF2 single points on a crystal at several volumes in VASP, 2 runs (2 to 8 atoms): 539 to 549 s each on 16 vCPUs (AMD EPYC, Intel Xeon).", "RPBE single points on a crystal at several volumes in VASP, 2 runs (2 to 8 atoms): 63 to 211 s each on 16 vCPUs (AMD EPYC, Intel Xeon).", "BEEF-vdW single points on a crystal at several volumes in VASP, 2 runs (2 to 8 atoms): 542 to 566 s each on 16 vCPUs (AMD EPYC, Intel Xeon).", "r²SCAN+rVV10 single points on a crystal at several volumes in VASP, 2 runs (2 to 8 atoms): 160 to 863 s each on 16 vCPUs (AMD EPYC).", "a search with the learned potential PET-MAD, 5 runs (80 atoms): 59 to 103 s each on 16 vCPUs (AMD EPYC, Intel Xeon).", "rev-vdW-DF2 relaxation of a slab in VASP, with the learned potential PET-MAD choosing the steps, 9 runs (80 atoms): 752 to 3,079 s each on 16 vCPUs (AMD EPYC, Intel Xeon).", "rev-vdW-DF2 single point on a slab in VASP, with Bader's charges by critic2, 3 runs (80 atoms): 748 to 4,116 s each on 16 vCPUs (AMD EPYC).", "RPBE, BEEF-vdW and r²SCAN+rVV10 single points on a slab in VASP, 3 runs (80 atoms): 5,336 to 6,242 s each on 16 vCPUs (AMD EPYC, Intel Xeon).", "rev-vdW-DF2 test for spin in VASP, 3 runs (80 atoms): 1,394 to 8,723 s each on 16 vCPUs (AMD EPYC).", "rev-vdW-DF2 relaxation of a molecule, and its single points in four functionals, in VASP, 2 runs (2 atoms): 132 to 291 s each on 16 vCPUs (AMD EPYC, Intel Xeon)."]}